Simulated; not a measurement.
{"formula": "Ca3Ga2N4", "space_group": "C2/c", "property": "Seebeck coefficient against doping and temperature", "of": {"carriers": "electrons"}, "method": {"name": "Boltzmann equation at a constant relaxation time, on HSE06's bands with spin–orbit coupling, as our own script fitted them to its levels and r²SCAN's", "program": "The DFT code and BoltzTraP2 26.3.1"}, "notes": ["BoltzTraP2 interpolated the bands from 197 k-points that symmetry leaves distinct, and misses further points near the edges by about 3 meV.", "Each mass is that of one parabolic band with as many electrons and the same conductivity or Seebeck coefficient.", "The values without an axis are for grains of all orientations side by side. In so low a symmetry the axes are the conductivity's principal ones, which are found anew at each doping and temperature.", "While one sign of carrier conducts, the coefficient depends on how the relaxation time changes with energy, and not on its length. The second set of values has scattering in proportion to the density of states, which in doped crystals missed measurements by more, nearly always falling short, and sometimes had the wrong sign.", "Doping only moves the Fermi level in the static crystal's bands, which is crude at 10²¹ per cm³. Phonon drag and polarons are left out, and whether the crystal can be so doped or so heated isn't calculated.", "The remaining notes are on the crystal's structure and ground state.", "The gap in r²SCAN is typically 20 to 30% too narrow, by our tests."], "caution": "Some of these results are doubtful; see the notes after them.", "values": {"net_doping_per_cm3": [1e+18, 1e+19, 1e+20, 1e+21], "seebeck_coefficient_microvolt_per_K": {"300 K": [-327, -146, -46, null], "600 K": [-418, -228, -85, null], "900 K": [-478, -285, -124, null]}, "seebeck_coefficient_with_scattering_by_density_of_states_microvolt_per_K": {"300 K": [-277, -107, -29, null], "600 K": [-365, -177, -49, null], "900 K": [-418, -225, -65, null]}, "seebeck_coefficient_by_axis_microvolt_per_K": {"best conducting": {"300 K": [-326, -146, -43, null], "600 K": [-418, -228, -83, null], "900 K": [-479, -285, -126, null]}, "second": {"300 K": [-328, -146, -48, null], "600 K": [-419, -228, -87, null], "900 K": [-479, -285, -123, null]}, "third": {"300 K": [-327, -146, -46, null], "600 K": [-418, -226, -86, null], "900 K": [-478, -284, -124, null]}}, "conductivity_over_relaxation_time_1e18_per_ohm_m_s": {"300 K": [0.1, 0.99, 8.5, null], "600 K": [0.095, 0.94, 8.5, null], "900 K": [0.09, 0.88, 7.9, null]}, "conductivity_over_relaxation_time_by_axis_1e18_per_ohm_m_s": {"best conducting": {"300 K": [0.11, 1.1, 9.6, null], "600 K": [0.11, 1.1, 9.4, null], "900 K": [0.1, 0.99, 8.9, null]}, "second": {"300 K": [0.1, 1.0, 8.9, null], "600 K": [0.099, 0.98, 8.9, null], "900 K": [0.093, 0.92, 8.4, null]}, "third": {"300 K": [0.085, 0.83, 7.0, null], "600 K": [0.08, 0.79, 7.0, null], "900 K": [0.075, 0.74, 6.6, null]}}, "fermi_level_above_the_conduction_band_bottom_eV": {"300 K": [-0.03, 0.05, 0.26, null], "600 K": [-0.12, 0.01, 0.25, null], "900 K": [-0.23, -0.04, 0.22, null]}, "conductivity_mass_in_electron_masses": {"300 K": [0.28, 0.29, 0.33, null], "600 K": [0.3, 0.3, 0.33, null], "900 K": [0.31, 0.32, 0.35, null]}, "seebeck_mass_in_electron_masses": {"300 K": [0.27, 0.27, 0.33, null], "600 K": [0.28, 0.28, 0.32, null], "900 K": [0.3, 0.3, 0.34, null]}, "highest_power_factor_over_relaxation_time_1e10_W_per_m_K2_s": {"300 K": 2.1, "600 K": 6.2, "900 K": 15}, "doping_at_that_power_factor_per_cm3": {"300 K": 1e+19, "600 K": 8e+19, "900 K": 5e+20}, "seebeck_coefficient_at_that_power_factor_microvolt_per_K": {"300 K": -138, "600 K": -97, "900 K": -77}, "with_a_coefficient_of_at_least_100_microvolt_per_K": {"highest_power_factor_over_relaxation_time_1e10_W_per_m_K2_s": {"600 K": 6.2, "900 K": 13}, "doping_at_that_power_factor_per_cm3": {"600 K": 7e+19, "900 K": 2e+20}, "seebeck_coefficient_at_that_power_factor_microvolt_per_K": {"600 K": -100, "900 K": -102}}, "gap_of_these_bands_eV": 3.18}, "structure": {"cell": {"a": 10.628, "b": 8.321, "c": 5.553, "beta": 91.19}, "sites": [["Ca", "4e", 0, 0.1016, 0.25], ["Ca", "8f", 0.1163, 0.3647, 0.5449], ["Ga", "8f", 0.203, 0.1192, 0.9054], ["N", "8f", 0.1178, 0.325, 0.0185], ["N", "8f", 0.158, 0.0812, 0.568]], "relaxed_in": "r²SCAN", "starting_structure": "a measured one from the Crystallography Open Database"}, "ground_state": {"method": "r²SCAN", "program": "dft", "energy_above_hull_meV_per_atom": 0, "magnetic_order": "none"}, "notes_on_the_results": {"notes": ["The bands are r²SCAN's, corrected by a fit to HSE06's own levels at 39 k-points. Near the edges the fit misses a point that is left out of it by about 2 meV, on average.", "The bands have a gap of 3.18 eV, against a gap of 2.56 eV in r²SCAN with spin–orbit coupling.", "Within 0.3 eV of their bottom, the conduction bands have minima at Γ (one valley).", "A null Seebeck coefficient at one doping is where the Fermi level would lie over 0.5 eV beyond the gap, which wasn't calculated.", "The highest power factor is sought among the dopings of 10¹⁷ to 10²¹ per cm³ that give the coefficient the carriers' own sign, and leave the Fermi level within 0.5 eV of the gap. At 900 K it is still rising at one of those limits. At 600 and 900 K its coefficient is under 100 μV/K in size, so the carriers' own conduction of heat would leave a poor thermoelectric."], "on_the_method": {"known_error": "In our only tests with gaps over 1 eV in r²SCAN, on three oxides and TiCoSb, whose gaps reach 2.2 eV, it fell short of all 14 measured coefficients, typically by a third."}}, "run_times": {"this_property": ["r²SCAN+SOC single point with band energies, 5 runs (18 atoms, 36 k-points): from 11 s (bands at 4 k-points) to 46 s (bands at 94 k-points) on 16 vCPUs (AMD EPYC), summing to 2.5 min.", "Gaussian-process model of a hybrid's correction to the bands, 3 runs: 1 to 2 s each on 4 vCPUs, summing to 4 s.", "HSE06+SOC single point with band energies, 2 runs (18 atoms, 16 k-points, light settings): 2.5 min (bands at 12 k-points) and 4.5 min (bands at 18 k-points) on 16 vCPUs (AMD EPYC).", "BoltzTraP2, band interpolation and Boltzmann transport (18 atoms, 11 bands, 197 irreducible k-points): 6 s on 4 vCPUs (AMD EPYC).", "BoltzTraP2, band interpolation and search for valleys (18 atoms, 11 bands, 197 irreducible k-points): 3 s on 4 vCPUs (AMD EPYC).", "Together these used 2.5 vCPU-hours."]}}